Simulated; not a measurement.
{"formula": "K5NaH6", "space_group": "C2/m", "property": "band gap", "method": {"name": "HSE06, without phonons or spin–orbit coupling, but for the values that name the coupling", "program": "dft", "known_error": "In our tests on crystals other than halides to which it gave 4 to 6 eV, HSE06 missed 14 measured band gaps by 0.4 eV on average, nearly always too narrow, and 28 edges of absorption by as much, either way."}, "notes": ["HSE06's band edges were sought on its k-mesh, at points where the ground state's bands lie at or near their edges, and where its own levels pointed to a narrower gap. So a place that symmetry doesn't fix is usually taken from those bands, and is only rough.", "Coordinates of k are in the reciprocal axes of the conventional cell."], "values": {"band_gap_eV": 4.3, "gap_type": "indirect, but nearly direct", "valence_top_at": "near k = (0.3, 0, −0.09)", "conduction_bottom_at": "Γ", "least_direct_gap_eV": 4.33, "least_direct_gap_at": "Γ", "band_gap_with_spin_orbit_eV": 4.3}, "structure": {"cell": {"a": 6.769, "b": 11.747, "c": 6.756, "beta": 109.43}, "sites": [["K", "2a", 0, 0, 0], ["K", "4g", 0, 0.3357, 0], ["K", "4h", 0, 0.1671, 0.5], ["Na", "2d", 0, 0.5, 0.5], ["H", "4i", 0.2659, 0, 0.7341], ["H", "8j", 0.2392, 0.3419, 0.7427]], "relaxed_in": "r²SCAN", "starting_structure": "a calculated one from the Alexandria database"}, "ground_state": {"method": "r²SCAN", "program": "dft", "energy_above_hull_meV_per_atom": 19, "band_gap_eV": 3.71, "magnetic_order": "none"}, "notes_on_the_results": {"notes": ["At their nearest, the two edges' k-points lie 0.28 Å⁻¹ apart.", "Spin–orbit coupling doesn't change the gap in r²SCAN on this structure, and so is taken not to change HSE06's."]}, "run_times": {"this_property": ["HSE06 single point with band energies (12 atoms, 3×3×3 k-mesh, bands at 7 k-points): 14 s on 16 vCPUs (Intel Xeon).", "r²SCAN+SOC single point with band energies (12 atoms, 36 k-points, with a search for the band edges over many further k-points): 5 s on 16 vCPUs (AMD EPYC).", "Together these used 5.1 vCPU-minutes.", "Of these, the runs added for a study of the band edges with spin–orbit coupling (methods run: r²SCAN+SOC) used 80 vCPU-seconds.", "A calculation may also rest on runs that weren't added for it."]}}